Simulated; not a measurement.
{"formula": "FrFeI3", "space_group": "C2/c", "property": "band gap", "method": {"name": "HSE06, without phonons or spin–orbit coupling, but for the values that name the coupling", "program": "dft", "known_error": "In our tests on 44 magnetic insulators of 3d metals, HSE06 missed the measured gap, mostly an edge of absorption, by 0.7 eV on average, and was usually too wide."}, "notes": ["Whether the gap is direct is judged in the zone of the magnetic cell, which is twice as large as the crystal's primitive cell and folds its bands.", "Excitations within a partly filled d shell can absorb light far below this gap.", "That is with the moments along c, and is only an estimate, since a magnet's band edges may be other states in the two methods.", "The remaining notes are on the crystal's structure and ground state.", "Nearly all the compounds of Fr from which the hull is built are copies of like elements' compounds, so a missing competing phase is likelier than usual.", "r²SCAN+U+rVV10 can choose the wrong magnetic order, or give one to a crystal that really has none.", "With a U, an order of the d orbitals can distort a crystal far more than it really does."], "caution": "The crystal's structure or ground state is in some doubt; see the notes after the results.", "values": {"band_gap_eV": 3.34, "gap_type": "indirect", "least_direct_gap_eV": 3.48, "band_gap_with_spin_orbit_eV": 3.14, "sizes_of_the_largest_moments_within_atomic_spheres_μB": {"Fe": 3.64}}, "structure": {"cell": {"a": 8.128, "b": 14.177, "c": 6.817, "beta": 90.3}, "sites": [["Fr", "4e", 0, 0.3318, 0.25], ["Fe", "4a", 0, 0, 0], ["I", "4e", 0, 0.8366, 0.25], ["I", "8f", 0.2444, 0.0804, 0.2426]], "relaxed_in": "r²SCAN+U+rVV10 (U = 2.5 eV on Fe)", "starting_structure": "a guess, made by putting other elements into another crystal's structure, with its cell estimated from like compounds, by learned potentials and a fit to DFT's volumes"}, "ground_state": {"method": "r²SCAN+U+rVV10", "program": "dft", "energy_above_hull_meV_per_atom": 0, "band_gap_eV": 2.54, "band_gap_with_spin_orbit_eV": 2.34, "magnetic_order": "antiferromagnetic"}, "notes_on_the_results": {"notes": ["The gap with spin–orbit coupling is HSE06's, less the 0.20 eV that the coupling takes from the gap in r²SCAN+U+rVV10 on this structure.", "The remaining notes are on the crystal's structure and ground state.", "The crystal's relaxation began in space group P6_3/mmc with 10 atoms in the primitive cell, and didn't keep that symmetry.", "The ground state's band edges weren't searched for again with spin–orbit coupling, so its gap with that may be too wide."]}, "run_times": {"this_property": ["HSE06 single point with band energies (20 atoms, 6 k-points, bands at 2 k-points, spin-polarised): 65 s on 32 vCPUs (Intel Xeon)."]}}